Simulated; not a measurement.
{"formula": "Sr5Ca3Co6Fe2O24", "space_group": "P1", "property": "magnetic ground state among collinear orders", "method": {"name": "r²SCAN+U (U = 2.3 eV on Co and 2.5 eV on Fe)", "program": "dft", "known_error": "On oxides and halides with a U in our tests, it told rightly whether a magnet has a net moment or is an antiferromagnet in 158 of 184, missed measured ordered moments by 0.3 μB on average, and gave an order to 10 of 11 that really have none. Its competing phases and elements may have used any of our builds. Put on one zero, their energies agreed within 0.13 meV per atom in nine of ten, but about one magnetic run in fifty ended in another state."}, "notes": ["The moments are spins alone, and a site's is that within a sphere whose radius is about 0.4 of its atom's shortest bond.", "A label such as Co3 counts that element's sites, in the structure's order.", "The polarisation is averaged over about 0.1 eV.", "With a U, an order of the d orbitals can distort a crystal far more than it really does."], "caution": "Some of these results are doubtful; see the notes after them.", "values": {"magnetic_order": "ferromagnetic", "kind_of_order_is_decided_in_this_method": true, "net_moment_μB_per_formula_unit": 26.0, "magnetisation_T": 0.68, "site_moments_μB": {"Co3": 2.26, "Co4": 2.24, "Co1": 2.39, "Co2": 2.41, "Co5": 2.54, "Co6": 2.61, "Fe1": 3.27, "Fe2": 3.39, "O4": -0.07, "O22": 0.03, "O17": 0.22, "O3": -0.05, "O10": -0.07, "O15": 0.04, "O21": 0.21, "O2": 0.2, "O1": 0.2, "O5": 0.18, "O6": 0.21, "O8": 0.16, "O7": 0.2, "O11": 0.2, "O12": 0.2, "O19": 0.24, "O20": 0.04, "O18": 0.23, "O23": 0.05}, "spin_polarisation_at_fermi_level_percent": 100, "whole_band_gap_of_the_insulating_spin_eV": 0.85, "list_of_orders": [{"order": "parallel spins", "energy_meV_per_magnetic_atom": 0}, {"order": "spins opposed in none of the Co1–Co5 pairs at 3.76 Å, none of the Co2–Co6 pairs at 3.76 Å, none of the Co4–Fe2 pairs at 3.77 Å, none of the Co3–Co4 pairs at 3.79 Å, all of the Co2–Co4 pairs at 3.80 Å, none of the Co5–Fe1 pairs at 3.84 Å, none of the Co5–Co6 pairs at 3.84 Å and none of the Co3–Fe1 pairs at 3.87 Å", "energy_meV_per_magnetic_atom": 15.8}, {"order": "spins opposed in none of the Co1–Co5 pairs at 3.76 Å, none of the Co2–Co6 pairs at 3.76 Å, none of the Co4–Fe2 pairs at 3.77 Å, none of the Co3–Co4 pairs at 3.79 Å, none of the Co2–Co4 pairs at 3.80 Å, all of the Co5–Fe1 pairs at 3.84 Å, none of the Co5–Co6 pairs at 3.84 Å and none of the Co3–Fe1 pairs at 3.87 Å", "energy_meV_per_magnetic_atom": 16.6}, {"order": "Co opposed to Fe (spins opposed in none of the Co1–Co5 pairs at 3.76 Å, none of the Co2–Co6 pairs at 3.76 Å, all of the Co4–Fe2 pairs at 3.77 Å, none of the Co3–Co4 pairs at 3.79 Å, none of the Co2–Co4 pairs at 3.80 Å, all of the Co5–Fe1 pairs at 3.84 Å, none of the Co5–Co6 pairs at 3.84 Å and all of the Co3–Fe1 pairs at 3.87 Å)", "energy_meV_per_magnetic_atom": 89}, {"order": "spins opposed in all of the Co1–Co5 pairs at 3.76 Å, all of the Co2–Co6 pairs at 3.76 Å, all of the Co4–Fe2 pairs at 3.77 Å, all of the Co3–Co4 pairs at 3.79 Å, all of the Co2–Co4 pairs at 3.80 Å, all of the Co5–Fe1 pairs at 3.84 Å, all of the Co5–Co6 pairs at 3.84 Å and all of the Co3–Fe1 pairs at 3.87 Å", "energy_meV_per_magnetic_atom": 232}]}, "structure": {"cell": {"a": 7.638, "b": 7.644, "c": 7.653, "alpha": 90.01, "beta": 90.49, "gamma": 90.03}, "sites": [["Sr", "1a", 0, 0, 0], ["Sr", "1a", 0.0003, 0.4976, 0.4997], ["Sr", "1a", 0.0028, 0.4982, 0.9924], ["Sr", "1a", 0.4974, 0.4948, 0.4829], ["Sr", "1a", 0.9994, 0.0012, 0.4991], ["Ca", "1a", 0.4932, 0.9994, 0.4818], ["Ca", "1a", 0.4953, 0.4835, 0.9729], ["Ca", "1a", 0.4965, 0.9949, 0.9733], ["Co", "1a", 0.2517, 0.2462, 0.2382], ["Co", "1a", 0.2521, 0.7493, 0.2379], ["Co", "1a", 0.2528, 0.2449, 0.7398], ["Co", "1a", 0.2533, 0.7485, 0.741], ["Co", "1a", 0.7445, 0.2465, 0.2388], ["Co", "1a", 0.7448, 0.7485, 0.2393], ["Fe", "1a", 0.7463, 0.2451, 0.7399], ["Fe", "1a", 0.7464, 0.747, 0.7415], ["O", "1a", 0.0176, 0.7242, 0.24], ["O", "1a", 0.019, 0.2702, 0.2292], ["O", "1a", 0.2225, 0.9973, 0.2686], ["O", "1a", 0.229, 0.4961, 0.7666], ["O", "1a", 0.2381, 0.2662, 0.508], ["O", "1a", 0.2521, 0.7279, 0.5099], ["O", "1a", 0.254, 0.7756, 0.9718], ["O", "1a", 0.2699, 0.2196, 0.9732], ["O", "1a", 0.2875, 0.4985, 0.206], ["O", "1a", 0.2942, 0.9971, 0.714], ["O", "1a", 0.4818, 0.2172, 0.2555], ["O", "1a", 0.4834, 0.7835, 0.2425], ["O", "1a", 0.504, 0.2773, 0.7286], ["O", "1a", 0.5074, 0.7135, 0.7498], ["O", "1a", 0.712, 0.9926, 0.7267], ["O", "1a", 0.724, 0.2306, 0.9834], ["O", "1a", 0.7241, 0.4813, 0.224], ["O", "1a", 0.7451, 0.7394, 0.4746], ["O", "1a", 0.7447, 0.7596, 0.0056], ["O", "1a", 0.7588, 0.2569, 0.496], ["O", "1a", 0.767, 0.0128, 0.2508], ["O", "1a", 0.7709, 0.4994, 0.7514], ["O", "1a", 0.9894, 0.7717, 0.7422], ["O", "1a", 0.9926, 0.222, 0.756]], "relaxed_in": "r²SCAN+U (U = 2.3 eV on Co and 2.5 eV on Fe)", "starting_structure": "a calculated one from the Materials Project"}, "ground_state": {"method": "r²SCAN+U", "program": "dft", "energy_above_hull_meV_per_atom": 76}, "notes_on_the_results": {"notes": ["By their coarse meshes of k-points, the list's energies can be several meV off.", "The crystal's relaxation began in space group Pm with 40 atoms in the primitive cell, and didn't keep that symmetry.", "The pairs that O bridges at over 140° are Co–O–Co at 3.76 to 3.87 Å (158 to 170°); Co–O–Fe at 3.77 to 3.87 Å (164 to 176°); and Fe–O–Fe at 3.81 Å (163°) and 3.84 Å (168°).", "This is the lowest state found from 49 collinear starts. The list's distances and energies, per Co or Fe atom, are from rougher runs with fewer k-points, on the structure relaxed from parallel spins. With the two compared states relaxed and with the full k-points, the best other state lies 14.3 meV per Co or Fe atom higher. The list leaves out further states, from +24 up.", "The electrons with a U may settle in several states, and this is the lowest that a search found in this cell. The orbitals with a U have less symmetry than the starting structure, and the atoms were free to follow.", "It is a half-metal, with its gap in the minority spin.", "The crystal comes out as a metal with its U, which suits insulators: a U favours moments, and an order of charges or orbitals that would open a gap can be missed."]}}